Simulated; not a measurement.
{"formula": "NaYbP2S6", "space_group": "P-1", "property": "relaxed structure and ground state", "method": {"name": "vdW-DF2", "program": "VASP 6.6.1", "in_general": "The crystal is relaxed with density functional theory in VASP, a plane-wave PAW code, using vdW-DF2, a nonlocal van der Waals functional, with spin. DFT starts from a learned potential's guess (PET-MAD or PET-OMat) where that lies near the starting structure, and from the starting structure too where the guess goes far. A few collinear magnetic orders are tried wherever a moment survives, and the relaxation keeps the starting symmetry unless such an order lowers it. All this is at 0 K, for perfectly ordered crystals, without zero-point energy, spin–orbit coupling or a Hubbard U. VASP gives the energies, forces and stresses, and our own optimiser moves the atoms and the cell, with the stress corrected for the finite cutoff.", "caveats": ["The ground state's runs didn't search the filling of the open d or f shell, so a state of lower energy, perhaps with a gap, may have been missed."]}, "notes": ["Yb's 4f electrons are in the valence. Functionals often place such levels poorly, and we haven't tested vdW-DF2 on them."], "caution": "Some of these results are doubtful; see the notes after them.", "values": {"volume_Å3_per_atom": 24.48, "density_g_per_cm3": 3.06, "formation_energy_eV_per_atom": -0.857, "band_gap_eV": 0.0, "magnetic_order": "ferromagnetic", "net_spin_moment_μB_per_formula_unit": 0.98, "largest_atomic_spin_moment_μB": 0.51}, "structure": {"cell": {"a": 7.109, "b": 7.289, "c": 9.481, "alpha": 86.89, "beta": 86.66, "gamma": 88.01}, "sites": [["Na", "2i", 0.0279, 0.1036, 0.2086], ["Yb", "2i", 0.4815, 0.6148, 0.2441], ["P", "2i", 0.1502, 0.5375, 0.5295], ["P", "2i", 0.4342, 0.8913, 0.9353], ["S", "2i", 0.1423, 0.535, 0.7472], ["S", "2i", 0.2053, 0.795, 0.0602], ["S", "2i", 0.2024, 0.79, 0.4304], ["S", "2i", 0.3311, 0.3356, 0.4503], ["S", "2i", 0.3553, 0.3144, 0.0687], ["S", "2i", 0.3673, 0.0194, 0.7458]], "relaxed_in": "vdW-DF2", "starting_structure": "a measured one from the Crystallography Open Database", "before_relaxation": {"space_group": "P-1", "cell": {"a": 6.824, "b": 7.037, "c": 9.107, "alpha": 87.17, "beta": 87.62, "gamma": 88.3}, "sites": [["Na", "2i", 0.0317, 0.1023, 0.2323], ["Yb", "2i", 0.4727, 0.6186, 0.2441], ["P", "2i", 0.15, 0.536, 0.5269], ["P", "2i", 0.4341, 0.8913, 0.9355], ["S", "2i", 0.153, 0.5268, 0.7489], ["S", "2i", 0.2023, 0.7959, 0.059], ["S", "2i", 0.2029, 0.7916, 0.4293], ["S", "2i", 0.3329, 0.3335, 0.4425], ["S", "2i", 0.3536, 0.3193, 0.0595], ["S", "2i", 0.3762, 0.0191, 0.7402]]}}, "measured": ["Measured at an unlisted temperature: a = 6.824 Å, b = 7.037 Å, c = 9.107 Å, α = 87.17°, β = 87.62° and γ = 88.30° (Goh et al., Journal of Solid State Chemistry 160, 195, 2001; COD 1526108). The relaxed volume is 12.2% larger. In the measured cell, the relaxed fractional coordinates put every atom within 0.22 Å of its measured place."], "notes_on_the_results": {"notes": ["Relaxed NaYbP₂S₆: space group P-1, 20 atoms in the primitive cell, 24.48 Å³ per atom, 3.06 g/cm³", "Neighbours: Na has 6 S at 2.90 to 3.28 Å [2 more S at 3.74 to 3.81 Å]. Yb has 8 S at 2.86 to 3.30 Å. P1 and P2 have 3 S at 2.05 to 2.08 Å and 1 P at 2.31 to 2.33 Å. S1 and S6 have 1 P at 2.05 to 2.06 Å, 1 Yb at 2.86 to 2.92 Å and 1 Na at 2.90 to 2.98 Å. S2 has 1 P at 2.08 Å, 2 Na at 2.93 and 3.16 Å and 1 Yb at 2.93 Å. S3 has 1 P at 2.06 Å, 1 Yb at 2.89 Å and 1 Na at 3.28 Å. S4 has 1 P at 2.06 Å and 2 Yb at 2.93 and 3.30 Å. S5 has 1 P at 2.08 Å, 2 Yb at 3.01 and 3.14 Å and 1 Na at 3.03 Å. The shortest Yb–P distance is 3.49 Å and Na–P 3.63 Å.", "DFT ends in this structure both from the starting structure and from a learned potential's guess.", "Formation energy: −0.857 eV per atom, from bcc Na (space group Im-3m), fcc Yb (space group Fm-3m), black P (space group Cmce; measured enthalpies usually start from red P or else from white P, which lies higher) and orthorhombic S₈ (space group Fddd).", "Magnetism: undecided, since the lowest states are too close to rank with confidence. One has opposed spins and no net moment, and the results here are for another, which is ferromagnetic, with a net moment of 0.98 μB per formula unit (μ₀M = 0.047 T). The moments within atomic spheres, whose radii are about 0.4 of each atom's shortest bond and so grow with it, are Yb 0.51, S1 0.03, S2 0.03, S3 0.09, S4 0.04 μB.", "This is the lowest state found from 17 collinear starts (one more did not converge). On the structure relaxed from parallel spins, rougher runs with fewer k-points give the states these energies in meV per Yb, by the share of Yb–Yb pairs that are opposed: parallel, 0; all at 5.00 Å, none at 5.06 Å, none at 7.08 Å and none at 7.11 Å, +3.5; all at 5.00 Å, none at 5.06 Å, all at 7.08 Å and none at 7.11 Å, +3.9; none at 5.00 Å, none at 5.06 Å, all at 7.08 Å and none at 7.11 Å, +4.8. The list leaves out further states, from +5.3 up.", "Band gap (vdW-DF2): none, so it is a metal. The density of states at the Fermi level, averaged over about 0.1 eV, is 0.89 per eV per atom. Its spin polarisation is 67%, in favour of the minority spin. It is on the verge of being a half-metal, and isn't counted as one: the majority spin has a gap of 2.67 eV, with the Fermi level within 0.05 eV of its lower edge."]}, "run_times": {"this_calculation": ["VASP, vdW-DF2 single point, 22 runs: from 2.0 min (20 atoms, 12 k-points, spin-polarised, light settings) to 9.4 h (40 atoms, 48 k-points, spin-polarised) on 32 vCPUs, summing to 26 h.", "The learned potential PET-OMat, finite-difference Hessian to precondition DFT's relaxation, 3 runs: from 15 s to 16 s (both of those: 20 atoms) on 4 vCPUs (AMD EPYC), summing to 46 s.", "VASP, vdW-DF2 relaxation, 2 runs (20 atoms, spin-polarised): 2.4 h (24 k-points, 12 steps) and 7.6 h (48 k-points, 18 steps) on 32 vCPUs (AMD EPYC).", "VASP, vdW-DF2 single point, unfinished (80 atoms, 20 k-points, spin-polarised, light settings): 10 h on 32 vCPUs (Intel Xeon).", "VASP, vdW-DF2 relaxation, unfinished (40 atoms, 24 k-points, spin-polarised): 10 h on 32 vCPUs (AMD EPYC).", "VASP, vdW-DF2 single point with band energies (20 atoms, 96 k-points, bands at 228 k-points, spin-polarised): 31 min on 32 vCPUs (AMD EPYC).", "Together these used 1812 vCPU-hours."]}}